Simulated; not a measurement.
{"step": "cyclo[CH(SiH3)CHCHCHCH]* → (Cp)* + SiH3*", "abbreviations": {"Cp": "cyclopentadienyl, C5H5"}, "face": "IrSi(011)", "about": "Part of a network of reactions for the thermal atomic layer deposition of IrSi on itself. The slab was cut from the crystal at rev-vdW-DF2's lattice (a = 5.556, b = 3.295, c = 6.265 Å), and is 7.4 Å thick, with its lowest 50% of atoms held and Si outermost. In rev-vdW-DF2 it had the lowest surface energy, by only 1 to 3%, of 38 endings of 9 low-index faces that aren't polar, each in its smallest cell, at chemical potentials midway between those of the film's equilibria with its two neighbouring solids. In rev-vdW-DF2's tests of this slab with Cl, CO and an adatom, a finer k-mesh than the energies' moved an energy of adsorption by up to 0.03 eV (1.6%), and more held layers by 0.07 eV (4.1%), where the percentages are of those energies' mean size.", "method": "Plane-wave PAW DFT in our DFT code. rev-vdW-DF2 made the structures and vibrations, from starts that learned potentials proposed, and r²SCAN+rVV10, optB88-vdW and RPBE are single points on those structures. optB88-vdW is close kin to rev-vdW-DF2, so their agreement shows little, and RPBE has no dispersion, so it binds large fragments too weakly. A star marks what is adsorbed. Each fragment is alone in its cell on a clean face, where a film that grows is crowded and rough. Energies are electronic, with no zero-point energy unless they say so. The slab is Ir48Si48, with its lowest 48 atoms held, in a cell of 1.57 nm² by 25 Å, with a dipole correction. Its k-mesh is 2×2 shifted for structures and 2×2 shifted for energies, which are extrapolated from a Gaussian smearing of 0.2 eV. Each energy had a search for lower electronic states. rev-vdW-DF2's also tested for a magnet, and the other methods have spin only where it found one. Wavenumbers are with the slab held still, so by the reduced mass the stretch of a bond to one of its atoms is too low, by up to about half where that atom is much the lighter. Reactants and products are each at their lowest found, and apart, from runs that aren't among those timed here. For a metal complex that any cycle doses, a whole silane, H2, O2, O3 and N2O, that is only among the forms in which it lands from the gas. Free molecules and solids were relaxed in rev-vdW-DF2 too, in cells and meshes of their own, and each method has one cutoff for them and the slab. Atoms count as bonded within 1.22 times the sum of their covalent radii plus 0.1 Å, and hollows of different stacking aren't told apart.", "search": "The learned potential PET-MAD began 54 scans and 120 guesses with the bonds half made, and refined the lowest, which it also tried at 72 other places. Another learned potential climbed from 32 copies of the lowest tops. DFT tried 2 of the lowest paths, and a lower one may exist. Moves between sites and conformers are taken to be faster than the step. One calculator jumped between all these structures, which is the likely cause of any warning on its trajectory's energy. This is a second and harder search, whose top is given in place of the first one's.", "known_errors": ["Against 15 barriers of small molecules on Ru, Rh, Ir and NiAl, derived from measurements (three are those of functionals that match molecular beams, one of them RPBE), the mean absolute error was 0.41 eV (46% of the mean size) in rev-vdW-DF2, 0.50 (55%) in r²SCAN+rVV10, 0.35 (39%) in optB88-vdW and 0.16 (18%) in RPBE. On average rev-vdW-DF2 put the 7 from the gas 0.56 eV (77%) too low, the 5 splittings on the surface 0.29 eV (31%) too low and the 3 recombinations 0.28 eV (22%) too high. In rev-vdW-DF2, 29 differences between them of over 0.2 eV (0.87 on average) were 58% off, and 86% had the right sign. So rev-vdW-DF2 missed our pass mark (0.2 eV and 25%, with differences under 50% off and 85% right in sign). RPBE met it. Trends between faces are barely tested. No measured case had a halogen, a precursor or a large ligand, or was on Mo or a silicide.", "A random 162 steps were searched again on PET-MAD alone, about three times as hard and from another seed. In rev-vdW-DF2 its top was over 0.1 eV lower (about 14% of a typical barrier) in 24, and that much higher in 11. Only 10 of the lower ones were converged saddles that lead to the products, and those were at most 0.5 eV lower.", "As a test of the program alone, VASP made r²SCAN+rVV10 single points on the same structures for 1099 steps of smaller fragments without spin. Its barriers differed from our DFT code's by a mean 0.004 eV (0.6% of their mean size), and by at most 0.03."], "outcome": "The top is a saddle that was converged on DFT's forces, with a negative curvature along its mode. DFT relaxations from its two sides gave the structures before and after it. Those could stop at 0.05 eV/Å, so either may be a shelf and no true minimum.", "top_above_the_reactants_eV": {"rev-vdW-DF2": 1.84, "r²SCAN+rVV10": 2.09, "optB88-vdW": 1.7, "RPBE": 1.53, "range": "0.56 eV, 31% of their mean size (0.39 eV without RPBE)"}, "top_above_the_free_molecule_eV": {"rev-vdW-DF2": 0.14, "r²SCAN+rVV10": 0.03, "optB88-vdW": 0.13, "RPBE": 1.08, "range": "1.05 eV, 304% of their mean size (0.11 eV without RPBE)", "signs": "too near zero to tell"}, "reaction_energy_eV": {"rev-vdW-DF2": -0.83, "r²SCAN+rVV10": -1.0, "optB88-vdW": -0.73, "RPBE": -0.74, "range": "0.27 eV, 33% of their mean size (0.27 eV without RPBE)", "signs": "agree"}, "rates": {"about": "By transition-state theory, at kT/h over the highest in free energy of the top and the two sides, with no tunnelling, diffusion or count of equivalent paths. Where two fragments meet, a constant is per site, and is to be multiplied by both coverages. The adsorbate's atoms vibrate harmonically on a rigid slab, with imaginary modes and those under 50 cm⁻¹ raised to that, which understates the entropy of what is loosely bound.", "°C": [200, 300, 400], "forward": {"rev-vdW-DF2_zero_point_change_to_the_top_eV": -0.07, "rev-vdW-DF2_prefactor_over_the_top_at_300_°C_per_s": "9.3e+13", "log10_rate_constant_per_s": {"rev-vdW-DF2": [-5.0, -1.6, 0.8], "r²SCAN+rVV10": [-7.7, -3.8, -1.1], "optB88-vdW": [-3.5, -0.3, 1.9], "RPBE": [-1.6, 1.2, 3.1], "range": [6.1, 5.0, 4.2], "range_without_RPBE": [4.2, 3.5, 3.0]}}, "backward": {"rev-vdW-DF2_zero_point_change_to_the_top_eV": -0.01, "rev-vdW-DF2_prefactor_over_the_top_at_300_°C_per_s": "1.8e+14", "log10_rate_constant_per_s": {"rev-vdW-DF2": [-14.1, -9.1, -5.6], "r²SCAN+rVV10": [-18.6, -12.8, -8.7], "optB88-vdW": [-11.6, -7.0, -3.8], "RPBE": [-9.8, -5.6, -2.6], "range": [8.8, 7.2, 6.1], "range_without_RPBE": [7.0, 5.8, 4.9]}}, "from_the_gas": {"about": "Of an ideal gas that is trapped at every collision, and then either leaves or takes this step, on 15 sites a nm².", "collisions_per_site_and_s_at_10_Pa": [8200.0, 7500.0, 6900.0], "log10_chance_per_collision": {"rev-vdW-DF2": [-6.3, -5.9, -5.6], "r²SCAN+rVV10": [-5.1, -4.9, -4.8], "optB88-vdW": [-6.2, -5.8, -5.5], "RPBE": [-16.3, -14.2, -12.7], "range": [11.2, 9.3, 7.9], "range_without_RPBE": [1.2, 1.0, 0.8]}}}, "in_rev-vdW-DF2": {"apart": {"cyclo[CH(SiH3)CHCHCHCH]*": "C to 1 Si (×2); C to 1 Ir (×2)", "(Cp)*": "C to 1 Ir; C to 1 Si (×2)", "SiH3*": "Si to 2 Ir; H to 1 Ir"}, "along_the_path": {"before": {"eV_against_the_top_on_the_structures_mesh": -1.02, "parting_Si1–C5_Å": 1.92, "bonded": "C to 1 Si"}, "top": {"eV_against_the_top_on_the_structures_mesh": 0.0, "parting_Si1–C5_Å": 2.17, "bonded": "Si to 1 Si; C to 1 Si"}, "after": {"eV_against_the_top_on_the_structures_mesh": -1.49, "parting_Si1–C5_Å": 4.01, "bonded": "Si to 1 Si; C to 1 Si"}}, "at_the_top": {"bonds_to_the_slab_Å": {"Si1–Si(s)": [2.75], "C13–Si(s)": [2.0]}, "own_bonds_Å": {"Si1–H2": 1.49, "Si1–H3": 1.52, "Si1–H4": 1.5, "Si1–C5": 2.17, "C5–C7": 1.42, "C7–C9": 1.41, "C9–C11": 1.39, "C5–C13": 1.52, "C11–C13": 1.45}, "bader_charge_e": -0.3, "bader_charges_e": {"Si1": 2.22, "C5": -0.35, "C7": -0.02, "C9": -0.01, "C11": -0.02, "C13": -0.52}, "work_function_eV": {"clean": 4.95, "with_it": 4.49}, "largest_move_of_a_slab_atom_Å": 0.16, "wavenumbers_cm-1": "294i 40 62 79 120 128 164 181 220 284 460 537 562 647 747 792 808 835 842 859 870 902 927 974 991 1017 1057 1076 1090 1200 1254 1325 1404 1455 1983 2073 2151 2837 2910 3107 3115 3131", "structure_Å": "Si1 0.00 0.00 2.88; H2 1.37 0.43 3.29; H3 -0.80 1.24 2.55; H4 -0.78 -0.49 4.06; C5 0.35 -2.08 2.35; H6 1.02 -1.87 1.50; C7 0.91 -2.86 3.40; H8 1.94 -2.78 3.73; C9 -0.04 -3.78 3.89; H10 0.13 -4.48 4.71; C11 -1.19 -3.68 3.14; H12 -2.12 -4.22 3.31; C13 -1.02 -2.68 2.09; H14 -1.88 -1.98 2.06; Si(s) 0.11 0.23 0.14; Si(s) -1.14 -3.13 0.15"}}, "notes": ["cyclo[CH(SiH3)CHCHCHCH]* is taken as it lands from the gas, with no full bond from its Si to the slab. A form with one may be much lower, and may be the one in which it lands on another face."], "doubts": ["Some of these results are doubtful; see the notes after them."], "notes_on_the_results": {"doubts": ["On PET-MAD the molecule broke as it landed in 27 of 112 tries, so it probably also has a faster way to split than this one."]}, "run_times": ["a search for a fragment's poses with the learned potential PET-MAD (110 atoms): 3,748 s on 16 vCPUs (Intel Xeon 6975P-C).", "a search for a step's saddles with the learned potential PET-MAD (110 atoms): 4,927 s on 16 vCPUs (Intel Xeon 6975P-C).", "rev-vdW-DF2 search for a saddle and its ends in our DFT code, with the learned potential PET-MAD choosing the steps (110 atoms): 1,330 s on 16 vCPUs (Intel Xeon 6975P-C).", "rev-vdW-DF2 relaxation of a slab in our DFT code (96 atoms): 55 s on 16 vCPUs (AMD EPYC).", "rev-vdW-DF2 single point on a slab in our DFT code, with a search for lower electronic states, 3 runs (96 to 110 atoms): 29 to 748 s each on 16 vCPUs (AMD EPYC, AMD EPYC 9755).", "r²SCAN+rVV10 single point on a slab in our DFT code, with a search for lower electronic states, 2 runs (96 to 110 atoms): 116 to 264 s each on 16 vCPUs (AMD EPYC, AMD EPYC 9755).", "optB88-vdW single point on a slab in our DFT code, with a search for lower electronic states, 2 runs (96 to 110 atoms): 31 to 88 s each on 16 vCPUs (AMD EPYC, AMD EPYC 9755).", "RPBE single point on a slab in our DFT code, with a search for lower electronic states, 2 runs (96 to 110 atoms): 21 to 43 s each on 16 vCPUs (AMD EPYC, Intel Xeon 6975P-C).", "searches for saddles and their ends with a learned potential, and not DFT (110 atoms): 39 s on one shared H100.", "rev-vdW-DF2 force constants of an adsorbate by finite differences in our DFT code, 3 runs (110 atoms): 1,062 to 1,226 s each on 16 vCPUs (AMD EPYC 9755)."]}